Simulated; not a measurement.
{"material": "amorphous SiO₂/largely crystalline HfO₂ with an oxide layer of 75% Ti and 25% C", "family": "dipole layers between amorphous silica and largely crystalline hafnia", "design": {"dopant": "Ti", "codopant": "C", "share": 25}, "added_cations_1e14_per_cm2": {"C": 1.81, "Ti": 5.44}, "method": "Learned potentials made this structure. NEP89 quenched the two films, and PET-MAD relaxed them, and then, with every mass set to 25 u, melted the middle of the stack at 5000 K, held it at 3200 K for 4.5 ps, cooled it to 1400 K in 9 ps and then to 100 K, and relaxed it. r²SCAN at 500 eV (PAW, Γ point, dipole correction) then relaxed it for up to 12 steps, towards 0.12 eV/Å. Atoms tagged 0 stayed where the potentials put them, and those tagged 2 moved as one body. The undoped stacks' and crystalline oxides' values were calculated beforehand in the DFT code, with the same PAW files. A threshold shift is the vacuum step of a blank, which is the same stack with a layer of HfO₂, less this stack's. In trials with C alone, no chain of bonds joined the silica to the hafnia in 12 of 16 cells. The shift of such a cell is that of two separate faces with the oxide between them, and not of a bonded gate stack. About half of the carbon was free CO₂.", "check_against_measurements": "This method missed its check: for six elements, differences between mean shifts were 0.32 V off, where 0.25 was allowed and predicting no change gives 0.44. That supports a large change's direction, and not its size. The other quantities are unchecked. No measured shift was compared for C. Measured with Ti alone, in other stacks: about +0.25 V for 1 nm of its oxide (Maeng et al., Applied Physics Letters 96, 082905, 2010).", "limits": "There is no silicon channel, gate metal or fixed charge, and the layer was put at the interface by hand. The potentials have no explicit long-range electrostatics. PET-MAD's energies favour large dipoles more than r²SCAN's do, so it probably exaggerates differences between layers. The slab's free faces can set its gap. The melt's height is fixed by an assumed volume for each oxide, which the added thickness mostly repeats.", "note": "This is one small glass. Its step scatters from glass to glass by 0.6 to 1.2 V, depending on the layer, so only the mean of many is a prediction. A state's shares are as the DFT code divides it among the atoms, and another division would give other shares.", "zero_of_the_shifts": "The blank only adds HfO₂ to HfO₂, which should shift nothing, yet its vacuum step lies 0.26 ± 0.05 V from that of the stack with no layer, for an unknown cause. So the zero of these shifts is unsure by about that much, and those from the blank were mostly more negative than the measured ones. This layer's mean shift is negative from the blank and positive from the stack with no layer, so the calculation doesn't show which way it moves a threshold.", "threshold_shift_of_all_cells_V": {"mean": -0.143, "standard_error": 0.059, "cells": 124, "mean_from_the_stack_with_no_layer": 0.131}, "r2SCAN": {"vacuum_step_hafnia_less_silica_eV": -1.874, "slab_gap_eV": 2.966, "highest_filled_state_shares": {"O": 0.96, "Si": 0.0, "Hf": 0.04, "Ti": 0.0, "C": 0.0}, "lowest_empty_state_shares": {"O": 0.2, "Si": 0.0, "Hf": 0.02, "Ti": 0.77, "C": 0.01}, "threshold_shift_V": 0.584, "largest_force_left_eV_per_angstrom": 0.069, "dopants": {"C": {"effective_coordination_number": 2.92, "oxygen_bond_angstrom": 1.278, "share_of_its_oxygens_on_Si": 0.0, "share_of_its_oxygens_on_Hf": 0.5}, "Ti": {"effective_coordination_number": 4.61, "oxygen_bond_angstrom": 1.895, "share_of_its_oxygens_on_Si": 0.14, "share_of_its_oxygens_on_Hf": 0.59}}, "Si_O_Si_bridges": 45, "oxygens_on_one_Si": 6, "O_O_bonds": 0}, "structure_from_the_learned_potentials": {"cell_angstrom": [10.5, 10.5, 29.0], "elements": "O Si O Si O O O Si Si Si Si O O O O O O O Si O O O O O O O O Si Si O O O Si Si Si Si O O O O O Si O Si Si O O Si O O O Si Si Si O O Si O O O O O O O O O O Si Si O O Si O O O Hf Hf O O O O Hf Hf O O Hf O O O Hf Hf O Hf O O O O O O Hf Hf Hf O Hf Hf O O O O O O O O O Hf Hf Hf O O O O Hf Hf O O O Hf O O Hf O Hf Hf O Hf O O O O Hf O O O O O O Ti O O O O O Ti C O Ti Ti O O O Ti C O O O O O Ti", "tags": "000111001000100001110011001000101100001100001110000111111100111110111110122111221122221221111121112222111211111111122221222222111121212122122222111111111111111111111111", "positions_angstrom": [[5.39, 8.342, 5.69], [2.246, 3.444, 5.774], [2.34, 6.485, 7.758], [0.829, 8.94, 10.994], [9.124, 5.215, 10.507], [4.766, 10.273, 12.212], [1.194, 2.421, 5.056], [0.856, 8.887, 6.273], [7.655, 4.861, 9.969], [4.861, 2.137, 6.389], [2.404, 6.354, 6.129], [0.125, 1.775, 7.382], [10.017, 9.115, 10.011], [1.341, 10.381, 5.835], [5.27, 7.155, 8.006], [6.27, 3.005, 6.401], [5.158, 4.375, 8.249], [3.376, 3.684, 10.046], [1.029, 1.403, 11.104], [6.421, 8.297, 12.136], [3.773, 2.955, 5.482], [7.704, 4.504, 8.284], [8.477, 6.99, 12.552], [3.293, 4.73, 12.573], [3.962, 6.274, 5.76], [1.108, 8.76, 7.87], [2.0, 8.115, 10.197], [6.443, 4.4, 7.253], [5.823, 9.786, 6.304], [7.312, 9.922, 5.715], [7.96, 0.069, 10.314], [1.628, 7.661, 5.534], [6.934, 6.769, 12.085], [6.292, 2.463, 11.513], [0.986, 2.712, 8.362], [5.941, 8.342, 8.861], [6.418, 5.698, 6.261], [5.719, 9.681, 7.933], [1.47, 10.37, 11.378], [0.329, 8.156, 12.336], [4.353, 1.982, 7.94], [0.433, 1.247, 5.878], [5.031, 0.62, 5.83], [8.786, 10.09, 6.268], [9.355, 8.271, 13.039], [4.955, 8.582, 10.11], [3.895, 7.714, 12.431], [1.553, 7.498, 8.772], [9.752, 8.802, 6.005], [9.444, 0.815, 5.416], [1.853, 4.984, 5.439], [2.495, 3.977, 11.404], [0.11, 5.198, 9.942], [4.927, 8.764, 11.712], [9.94, 1.443, 11.481], [1.845, 2.556, 11.907], [8.582, 0.563, 11.719], [5.52, 2.182, 10.105], [0.121, 3.906, 9.009], [8.699, 10.322, 7.883], [7.562, 8.275, 9.113], [6.779, 6.134, 10.572], [5.162, 2.493, 12.669], [0.268, 6.578, 9.14], [1.398, 1.705, 9.552], [2.088, 3.343, 7.373], [1.286, 5.008, 11.026], [8.609, 9.524, 9.284], [4.574, 3.075, 9.122], [7.186, 3.715, 11.008], [7.387, 1.49, 12.254], [5.295, 6.881, 6.404], [8.219, 2.169, 19.333], [7.892, 0.61, 23.939], [7.564, 9.36, 22.126], [4.104, 6.187, 13.602], [4.812, 8.987, 16.256], [3.92, 7.648, 19.901], [10.333, 0.615, 23.888], [5.035, 9.366, 21.93], [2.545, 5.188, 15.492], [8.527, 1.285, 17.44], [1.201, 4.11, 22.415], [2.641, 4.109, 23.941], [5.082, 7.614, 23.888], [9.038, 5.86, 23.515], [3.488, 0.094, 16.907], [7.892, 4.11, 23.944], [2.314, 2.36, 22.127], [6.139, 2.336, 19.547], [0.376, 5.89, 19.597], [0.568, 0.66, 20.135], [4.622, 1.727, 16.821], [6.048, 0.504, 20.318], [2.642, 0.609, 23.941], [8.994, 10.356, 16.182], [3.977, 2.308, 15.052], [1.077, 7.674, 20.289], [7.564, 2.361, 22.128], [3.786, 5.859, 23.516], [3.787, 9.358, 23.515], [6.451, 4.111, 22.416], [10.473, 1.939, 18.01], [7.584, 5.793, 19.752], [7.422, 8.366, 18.391], [2.314, 9.36, 22.126], [4.56, 2.738, 18.501], [9.154, 7.331, 19.659], [9.209, 7.854, 17.131], [3.337, 7.985, 17.783], [0.636, 9.417, 18.049], [2.353, 2.444, 17.036], [6.518, 4.179, 20.284], [4.074, 5.975, 18.401], [1.706, 0.648, 18.123], [1.2, 0.61, 22.416], [9.038, 2.36, 23.516], [10.333, 4.115, 23.885], [10.287, 2.367, 21.931], [6.518, 1.46, 17.528], [7.892, 7.61, 23.94], [1.202, 7.61, 22.413], [9.037, 9.36, 23.515], [2.642, 7.608, 23.939], [10.286, 9.369, 21.929], [10.285, 5.869, 21.93], [4.58, 9.605, 19.918], [8.401, 3.048, 16.235], [9.243, 4.642, 19.472], [10.195, 9.173, 19.838], [2.314, 5.858, 22.126], [10.086, 2.661, 19.863], [6.451, 7.61, 22.415], [6.656, 7.646, 20.172], [6.451, 0.609, 22.414], [5.598, 9.266, 18.168], [7.564, 5.859, 22.129], [10.333, 7.615, 23.886], [3.993, 7.378, 15.333], [3.787, 2.359, 23.517], [5.036, 2.366, 21.932], [5.082, 4.114, 23.888], [5.082, 0.612, 23.887], [5.035, 5.869, 21.931], [8.864, 9.791, 12.701], [6.016, 5.962, 13.18], [2.386, 6.756, 16.556], [1.336, 5.738, 17.806], [2.752, 0.578, 13.72], [10.081, 4.512, 16.396], [5.303, 0.03, 15.086], [9.349, 8.081, 14.671], [10.425, 9.213, 16.201], [3.818, 7.119, 18.744], [1.071, 0.22, 15.988], [2.155, 1.484, 15.125], [1.432, 3.962, 16.298], [8.552, 9.967, 18.864], [8.169, 5.149, 15.526], [6.737, 8.138, 16.164], [4.546, 0.972, 13.58], [8.886, 4.205, 16.048], [1.057, 4.074, 20.264], [1.253, 7.844, 15.815], [1.093, 2.944, 14.86], [3.1, 0.234, 19.51], [7.343, 6.323, 17.881], [8.185, 7.057, 15.936]]}, "structure_after_r2SCAN": {"cell_angstrom": [10.5, 10.5, 29.0], "elements": "O Si O Si O O O Si Si Si Si O O O O O O O Si O O O O O O O O Si Si O O O Si Si Si Si O O O O O Si O Si Si O O Si O O O Si Si Si O O Si O O O O O O O O O O Si Si O O Si O O O Hf Hf O O O O Hf Hf O O Hf O O O Hf Hf O Hf O O O O O O Hf Hf Hf O Hf Hf O O O O O O O O O Hf Hf Hf O O O O Hf Hf O O O Hf O O Hf O Hf Hf O Hf O O O O Hf O O O O O O Ti O O O O O Ti C O Ti Ti O O O Ti C O O O O O Ti", "tags": "000111001000100001110011001000101100001100001110000111111100111110111110122111221122221221111121112222111211111111122221222222111121212122122222111111111111111111111111", "positions_angstrom": [[5.39, 8.342, 5.69], [2.246, 3.444, 5.774], [2.34, 6.485, 7.758], [0.863, 8.987, 10.954], [9.175, 5.268, 10.514], [4.845, 10.332, 12.14], [1.194, 2.421, 5.056], [0.856, 8.887, 6.273], [7.717, 4.9, 9.956], [4.861, 2.137, 6.389], [2.404, 6.354, 6.129], [0.125, 1.775, 7.382], [10.034, 9.152, 9.996], [1.341, 10.381, 5.835], [5.27, 7.155, 8.006], [6.27, 3.005, 6.401], [5.158, 4.375, 8.249], [3.445, 3.664, 10.079], [1.056, 1.452, 11.11], [6.451, 8.326, 12.139], [3.773, 2.955, 5.482], [7.704, 4.504, 8.284], [8.507, 7.059, 12.644], [3.341, 4.817, 12.562], [3.962, 6.274, 5.76], [1.108, 8.76, 7.87], [2.025, 8.145, 10.172], [6.443, 4.4, 7.253], [5.823, 9.786, 6.304], [7.312, 9.922, 5.715], [7.985, 0.108, 10.311], [1.628, 7.661, 5.534], [6.982, 6.801, 12.118], [6.385, 2.496, 11.424], [0.986, 2.712, 8.362], [5.941, 8.342, 8.861], [6.418, 5.698, 6.261], [5.719, 9.681, 7.933], [1.488, 10.413, 11.387], [0.38, 8.17, 12.273], [4.353, 1.982, 7.94], [0.433, 1.247, 5.878], [5.031, 0.62, 5.83], [8.786, 10.09, 6.268], [9.448, 8.334, 13.02], [4.96, 8.561, 10.113], [3.915, 7.793, 12.464], [1.553, 7.498, 8.772], [9.752, 8.802, 6.005], [9.444, 0.815, 5.416], [1.853, 4.984, 5.439], [2.554, 4.025, 11.41], [0.15, 5.209, 9.927], [4.96, 8.795, 11.707], [9.964, 1.496, 11.48], [1.856, 2.619, 11.914], [8.616, 0.601, 11.711], [5.639, 2.192, 10.015], [0.121, 3.906, 9.009], [8.699, 10.322, 7.883], [7.562, 8.292, 9.134], [6.839, 6.15, 10.607], [5.212, 2.633, 12.518], [0.267, 6.59, 9.127], [1.425, 1.727, 9.556], [2.088, 3.343, 7.373], [1.351, 5.043, 10.981], [8.612, 9.542, 9.287], [4.609, 3.068, 9.112], [7.313, 3.715, 10.964], [7.403, 1.509, 12.256], [5.295, 6.881, 6.404], [8.594, 2.548, 19.17], [8.306, 0.97, 23.803], [7.978, 9.72, 21.99], [4.157, 6.26, 13.63], [5.164, 9.293, 16.164], [4.337, 7.963, 19.747], [10.747, 0.975, 23.752], [5.449, 9.726, 21.793], [2.874, 5.516, 15.384], [8.918, 1.628, 17.289], [1.616, 4.47, 22.278], [3.055, 4.469, 23.805], [5.496, 7.974, 23.752], [9.452, 6.22, 23.378], [3.896, 0.476, 16.864], [8.306, 4.47, 23.807], [2.729, 2.72, 21.991], [6.523, 2.695, 19.385], [0.755, 6.24, 19.487], [0.957, 1.021, 20.006], [5.017, 2.083, 16.647], [6.425, 0.869, 20.173], [3.056, 0.969, 23.804], [9.36, 10.672, 16.056], [4.232, 2.567, 14.893], [1.482, 8.026, 20.148], [7.978, 2.721, 21.991], [4.2, 6.219, 23.38], [4.201, 9.718, 23.378], [6.866, 4.471, 22.28], [10.853, 2.314, 17.888], [7.98, 6.153, 19.66], [7.808, 8.748, 18.29], [2.728, 9.72, 21.99], [4.972, 3.129, 18.304], [9.538, 7.696, 19.568], [9.572, 8.208, 17.074], [3.613, 8.487, 17.705], [1.023, 9.774, 17.952], [2.68, 2.824, 16.91], [6.913, 4.533, 20.144], [4.209, 6.41, 18.112], [2.099, 1.01, 18.02], [1.615, 0.97, 22.279], [9.452, 2.72, 23.38], [10.747, 4.475, 23.749], [10.701, 2.727, 21.794], [6.906, 1.77, 17.375], [8.307, 7.97, 23.804], [1.616, 7.97, 22.276], [9.451, 9.72, 23.379], [3.056, 7.968, 23.803], [10.7, 9.729, 21.793], [10.7, 6.229, 21.793], [4.964, 9.971, 19.793], [8.812, 3.319, 16.034], [9.621, 4.998, 19.381], [10.586, 9.528, 19.719], [2.728, 6.218, 21.99], [10.458, 3.019, 19.735], [6.866, 7.97, 22.279], [7.048, 8.013, 20.058], [6.865, 0.969, 22.278], [5.976, 9.612, 18.056], [7.979, 6.219, 21.992], [10.747, 7.975, 23.749], [4.33, 7.647, 15.316], [4.201, 2.719, 23.38], [5.451, 2.726, 21.796], [5.496, 4.474, 23.751], [5.497, 0.972, 23.751], [5.45, 6.229, 21.795], [8.916, 9.837, 12.688], [6.053, 5.99, 13.193], [2.767, 7.093, 16.488], [1.63, 6.042, 17.668], [2.948, 0.791, 13.671], [10.342, 4.936, 16.25], [5.607, 0.293, 14.951], [9.628, 8.235, 14.641], [10.788, 9.516, 16.139], [4.094, 7.556, 18.575], [1.435, 0.572, 15.938], [2.424, 1.853, 15.007], [1.711, 4.315, 16.235], [8.943, 10.336, 18.759], [8.371, 5.413, 15.421], [7.087, 8.45, 16.088], [4.734, 1.107, 13.452], [9.179, 4.526, 15.894], [1.442, 4.426, 20.132], [1.617, 8.192, 15.745], [1.341, 3.327, 14.797], [3.492, 0.615, 19.442], [7.74, 6.664, 17.784], [8.501, 7.314, 15.926]]}, "run_times": ["melt and quench of 2 cells with the learned potential PET-MAD, 64 runs (168 atoms): 2,254 to 6,858 s each on 4 vCPUs (AMD EPYC, Intel Xeon).", "r²SCAN relaxation, 124 runs (168 atoms): 97 to 1,110 s each on 16 vCPUs (AMD EPYC, Intel Xeon).", "HSE06 single point, 4 runs (168 atoms): 434 to 783 s each on 16 vCPUs (AMD EPYC, Intel Xeon)."]}